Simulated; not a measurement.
{"formula": "ZrTi2Sb", "space_group": "Cmcm", "property": "orbital make-up of the electronic states", "method": {"name": "r²SCAN, with Löwdin's projections of the states", "program": "our DFT code", "known_error": "In our tests on 61 crystals, our DFT code and VASP agreed within 0.05 eV on a centre and 1 point on a share nine times in ten, but another choice of orbitals often changes a share by 10 to 60% of itself, and typically moves a centre by 0.1 eV, or by 0.3 for an early metal's d and 0.7 for a metal's p."}, "notes": ["Our DFT code projects the states on free atoms' orbitals, made orthogonal by Löwdin's method, and our own script averages over energy, so counts and shares are approximate.", "A shell's centre is the mean energy of the middle 80% of its filled states, over all its element's atoms, and its marks are the means around their 10% and 90% points. Its count includes its share of the bonds, so a formally empty shell has one too.", "Energies are from the Fermi level, and states are counted down to −17 eV. A shell may have gaps between its marks, so its centre is a mean and needn't be a level. Weight in a distant band can pull a mark far out, and the centre too.", "Densities of states are of both spins, and are converged to about 5%, except beside narrow peaks and in dips. Those at the Fermi level are averaged over about 0.1 eV, so beside a steep edge they take in its tail.", "The rest of the states lies in shells that aren't named, such as most elements' outer s, or in no orbital, as between the atoms. Most metals' empty p shells aren't projected on, so their neighbours' counts and shares take in part of that weight.", "These states are calculated without spin–orbit coupling, which would split Sb 5p.", "The remaining notes are on the crystal's structure and ground state.", "r²SCAN can give a metal moments that are too large, or that the real one lacks, and can choose the wrong order."], "structure": {"cell": {"a": 3.961, "b": 20.368, "c": 3.966}, "sites": [["Zr", "4c", 0, 0.1987, 0.25], ["Ti", "4c", 0, 0.5535, 0.25], ["Ti", "4c", 0, 0.9469, 0.25], ["Sb", "4c", 0, 0.344, 0.25]], "relaxed_in": "r²SCAN", "starting_structure": "a calculated one from the Alexandria database"}, "values": {"filled_shells": {"Zr 4d": {"electrons_per_atom": 3.3, "centre_eV": -2.2, "lower_mark_eV": -5.9, "upper_mark_eV": -0.6}, "Ti 3d": {"electrons_per_atom": 3.0, "centre_eV": -1.36, "lower_mark_eV": -3.1, "upper_mark_eV": -0.4}, "Sb 5s": {"electrons_per_atom": 1.5, "centre_eV": -10.59, "lower_mark_eV": -11.2, "upper_mark_eV": -8.6}, "Sb 5p": {"electrons_per_atom": 3.7, "centre_eV": -3.94, "lower_mark_eV": -5.4, "upper_mark_eV": -2.2}}, "states_at_the_fermi_level_per_eV_per_atom": 0.51, "mean_states_per_eV_per_atom_in_ranges_from_the_fermi_level": {"−1.5 to 0 eV": 0.93, "−0.3 to 0 eV": 0.44, "0 to 0.3 eV": 0.6, "0 to 1.5 eV": 0.96}, "shares_at_the_fermi_level_percent": {"Ti 3d": 55, "Zr 4d": 36, "Sb 5p": 4, "the rest": 5}, "states_at_the_fermi_level_per_eV_per_atom_of_its_element": {"Zr 4d": 0.73, "Ti 3d": 0.56, "Sb 5s": 0.003, "Sb 5p": 0.081}}, "ground_state": {"method": "r²SCAN", "program": "our DFT code", "energy_above_hull_meV_per_atom": 0, "magnetic_order": "antiferromagnetic"}, "notes_on_the_results": {"notes": ["Within 1.5 eV of the Fermi level the density of states, per eV and atom and averaged over about 0.1 eV, is highest (1.64) at +0.85 eV. Within 1.5 eV of the Fermi level it is lowest (0.42) at −0.15 eV."]}, "run_times": {"this_property": ["Our DFT code, r²SCAN single point with density of states (8 atoms, 9×9×9 k-mesh, 17×17×17 k-mesh for the density of states, spin-polarised): 3.2 min on 16 vCPUs (AMD EPYC)."]}}